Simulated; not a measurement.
{"step": "CH2NH* → CH2* + NH*", "face": "NiSi₂(111)", "about": "Part of a network of reactions for the thermal atomic layer deposition of NiSi2 on itself. The slab was cut from the crystal at rev-vdW-DF2's lattice (a = 5.437 Å), and is 10.9 Å thick, with its lowest 50% of atoms held and Si outermost. In rev-vdW-DF2 it had the lowest surface energy of 18 endings of 9 low-index faces that aren't polar, each in its smallest cell, at chemical potentials midway between those of the film's equilibria with its two neighbouring solids. In rev-vdW-DF2's tests of this slab with Cl, CO and an adatom, a finer k-mesh than the energies' moved an energy of adsorption by up to 0.02 eV (2.5%), a wider cell (where the site was the same) by 0.009 eV (1.1%), and more held layers by 0.01 eV (1.2%), where the percentages are of those energies' mean size.", "method": "Plane-wave PAW DFT in our DFT code. rev-vdW-DF2 made the structures and vibrations, from starts that learned potentials proposed, and r²SCAN+rVV10, optB88-vdW and RPBE are single points on those structures. optB88-vdW is close kin to rev-vdW-DF2, so their agreement shows little, and RPBE has no dispersion, so it binds large fragments too weakly. A star marks what is adsorbed. Each fragment is alone in its cell on a clean face, where a film that grows is crowded and rough. Energies are electronic, with no zero-point energy unless they say so. The slab is Ni36Si72, with its lowest 54 atoms held, in a cell of 1.15 nm² by 27.5 Å, with a dipole correction. Its k-mesh is 2×2 shifted for structures and 3×3 shifted for energies, which are extrapolated from a Gaussian smearing of 0.2 eV. Each energy had a search for lower electronic states. rev-vdW-DF2's also tested for a magnet, and the other methods have spin only where it found one. Wavenumbers are with the slab held still, so by the reduced mass the stretch of a bond to one of its atoms is too low, by up to about half where that atom is much the lighter. Reactants and products are each at their lowest found, and apart, from runs that aren't among those timed here. Free molecules and solids were relaxed in rev-vdW-DF2 too, in cells and meshes of their own, and each method has one cutoff for them and the slab. Atoms count as bonded within 1.22 times the sum of their covalent radii plus 0.1 Å, and hollows of different stacking aren't told apart.", "search": "The learned potential PET-MAD began 18 scans and 40 guesses with the bonds half made, and refined the lowest, which it also tried at 24 other places. Another learned potential climbed from 32 copies of the lowest tops. DFT tried 3 of the lowest paths, and a lower one may exist. Moves between sites and conformers are taken to be faster than the step. One calculator jumped between all these structures, which is the likely cause of any warning on its trajectory's energy.", "known_errors": ["Against 15 barriers of small molecules on Ru, Rh, Ir and NiAl, derived from measurements (three are those of functionals that match molecular beams, one of them RPBE), the mean absolute error was 0.41 eV (46% of the mean size) in rev-vdW-DF2, 0.50 (55%) in r²SCAN+rVV10, 0.35 (39%) in optB88-vdW and 0.16 (18%) in RPBE. On average rev-vdW-DF2 put the 7 from the gas 0.56 eV (77%) too low, the 5 splittings on the surface 0.29 eV (31%) too low and the 3 recombinations 0.28 eV (22%) too high. In rev-vdW-DF2, 29 differences between them of over 0.2 eV (0.87 on average) were 58% off, and 86% had the right sign. So rev-vdW-DF2 missed our pass mark (0.2 eV and 25%, with differences under 50% off and 85% right in sign). RPBE met it. Trends between faces are barely tested. No measured case had a halogen, a precursor or a large ligand, or was on Mo or a silicide.", "A random 162 steps were searched again on PET-MAD alone, about three times as hard and from another seed. In rev-vdW-DF2 its top was over 0.1 eV lower (about 14% of a typical barrier) in 24, and that much higher in 11. Only 10 of the lower ones were converged saddles that lead to the products, and those were at most 0.5 eV lower.", "As a test of the program alone, VASP made r²SCAN+rVV10 single points on the same structures for 1099 steps of smaller fragments without spin. Its barriers differed from our DFT code's by a mean 0.004 eV (0.6% of their mean size), and by at most 0.03."], "outcome": "The top is a saddle that was converged on DFT's forces, with a negative curvature along its mode. DFT relaxations from its two sides gave the structures before and after it. Those could stop at 0.05 eV/Å, so either may be a shelf and no true minimum.", "top_above_the_reactants_eV": {"rev-vdW-DF2": 1.55, "r²SCAN+rVV10": 1.56, "optB88-vdW": 1.53, "RPBE": 1.61, "range": "0.08 eV, 5% of their mean size (0.03 eV without RPBE)"}, "top_above_the_free_molecule_eV": {"rev-vdW-DF2": 0.13, "r²SCAN+rVV10": -0.01, "optB88-vdW": 0.09, "RPBE": 0.82, "range": "0.83 eV, 316% of their mean size (0.14 eV without RPBE)", "signs": "too near zero to tell"}, "reaction_energy_eV": {"rev-vdW-DF2": 0.48, "r²SCAN+rVV10": 0.6, "optB88-vdW": 0.44, "RPBE": 0.59, "range": "0.16 eV, 30% of their mean size (0.16 eV without RPBE)", "signs": "agree"}, "rates": {"about": "By transition-state theory, at kT/h over the highest in free energy of the top and the two sides, with no tunnelling, diffusion or count of equivalent paths. Where two fragments meet, a constant is per site, and is to be multiplied by both coverages. The adsorbate's atoms vibrate harmonically on a rigid slab, with imaginary modes and those under 50 cm⁻¹ raised to that, which understates the entropy of what is loosely bound.", "°C": [200, 300, 400], "forward": {"rev-vdW-DF2_zero_point_change_to_the_top_eV": -0.1, "rev-vdW-DF2_prefactor_over_the_top_at_300_°C_per_s": "1.0e+13", "log10_rate_constant_per_s": {"rev-vdW-DF2": [-2.5, 0.3, 2.2], "r²SCAN+rVV10": [-2.6, 0.2, 2.1], "optB88-vdW": [-2.3, 0.4, 2.3], "RPBE": [-3.2, -0.3, 1.7], "range": [0.9, 0.7, 0.6], "range_without_RPBE": [0.3, 0.2, 0.2]}}, "backward": {"rev-vdW-DF2_zero_point_change_to_the_top_eV": -0.03, "rev-vdW-DF2_prefactor_over_the_top_at_300_°C_per_s": "1.3e+13", "log10_rate_constant_per_s": {"rev-vdW-DF2": [2.0, 4.0, 5.4], "r²SCAN+rVV10": [3.2, 5.0, 6.2], "optB88-vdW": [1.7, 3.8, 5.2], "RPBE": [2.5, 4.4, 5.8], "range": [1.5, 1.2, 1.0], "range_without_RPBE": [1.5, 1.2, 1.0]}}, "from_the_gas": {"about": "Of an ideal gas that is trapped at every collision, and then either leaves or takes this step, on 15 sites a nm².", "collisions_per_site_and_s_at_10_Pa": [15000.0, 14000.0, 13000.0], "log10_chance_per_collision": {"rev-vdW-DF2": [-5.5, -5.2, -5.0], "r²SCAN+rVV10": [-4.1, -4.0, -3.9], "optB88-vdW": [-5.1, -4.9, -4.7], "RPBE": [-12.9, -11.3, -10.1], "range": [8.8, 7.3, 6.2], "range_without_RPBE": [1.4, 1.2, 1.1]}}}, "in_rev-vdW-DF2": {"apart": {"CH2NH*": "C to 1 Si; N to 1 Si", "CH2*": "C to 1 Ni and 1 Si", "NH*": "N to 1 Ni and 2 Si"}, "along_the_path": {"before": {"eV_against_the_top_on_the_structures_mesh": -1.45, "parting_C1–N4_Å": 1.49, "bonded": "C to 1 Si; N to 1 Ni and 1 Si"}, "top": {"eV_against_the_top_on_the_structures_mesh": 0.0, "parting_C1–N4_Å": 2.26, "bonded": "C to 1 Si; N to 1 Ni and 1 Si"}, "after": {"eV_against_the_top_on_the_structures_mesh": -0.21, "parting_C1–N4_Å": 2.63, "bonded": "C to 1 Ni and 1 Si; N to 1 Ni and 1 Si"}}, "at_the_top": {"bonds_to_the_slab_Å": {"C1–Si(s)": [1.82], "N4–Si(s)": [1.7], "N4–Ni(s)": [2.2]}, "own_bonds_Å": {"C1–H2": 1.09, "C1–H3": 1.09, "N4–H5": 1.03}, "bader_charge_e": -1.69, "bader_charges_e": {"C1": -0.77, "H2": 0.09, "H3": 0.06, "N4": -1.43, "H5": 0.36}, "work_function_eV": {"clean": 4.74, "with_it": 4.58}, "d_band_centre_of_the_bonded_atoms_when_clean_eV": -2.67, "largest_move_of_a_slab_atom_Å": 0.21, "wavenumbers_cm-1": "182i 154 174 212 514 590 657 690 755 803 881 1333 3023 3132 3365", "structure_Å": "C1 0.00 0.00 1.51; H2 -0.50 0.70 2.19; H3 0.72 -0.67 2.00; N4 1.25 1.87 1.33; H5 2.14 1.67 1.79; Si(s) -0.84 -0.51 -0.02; Ni(s) 1.17 0.66 -0.51; Si(s) 1.18 3.01 0.07"}}, "notes": ["No barrier was sought between the gas and its adsorbed state."], "run_times": ["a search for a fragment's poses with the learned potential PET-MAD (113 atoms): 218 s on 16 vCPUs (AMD EPYC).", "a search for a step's saddles with the learned potential PET-MAD (113 atoms): 1,104 s on 16 vCPUs (AMD EPYC).", "rev-vdW-DF2 search for a saddle and its ends in our DFT code, with the learned potential PET-MAD choosing the steps, 2 runs (113 atoms): 288 to 424 s each on 16 vCPUs (AMD EPYC).", "rev-vdW-DF2 relaxation of a slab in our DFT code (108 atoms): 33 s on 16 vCPUs (AMD EPYC).", "rev-vdW-DF2 single point on a slab in our DFT code, with a search for lower electronic states, 3 runs (108 to 113 atoms): 26 to 330 s each on 16 vCPUs (AMD EPYC).", "r²SCAN+rVV10 single point on a slab in our DFT code, with a search for lower electronic states, 2 runs (108 to 113 atoms): 128 to 146 s each on 16 vCPUs (AMD EPYC).", "optB88-vdW single point on a slab in our DFT code, with a search for lower electronic states, 2 runs (108 to 113 atoms): 47 to 253 s each on 16 vCPUs (AMD EPYC, Intel Xeon).", "RPBE single point on a slab in our DFT code, with a search for lower electronic states, 2 runs (108 to 113 atoms): 43 to 45 s each on 16 vCPUs (AMD EPYC).", "searches for saddles and their ends with a learned potential, and not DFT (113 atoms): 18 s on one shared H100.", "rev-vdW-DF2 force constants of an adsorbate by finite differences in our DFT code (113 atoms): 508 s on 16 vCPUs (AMD EPYC)."]}